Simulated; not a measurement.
{"formula": "ThPo2Cl2", "space_group": "C2/m", "property": "optical response and colour of a metal", "method": {"name": "r²SCAN+rVV10", "program": "dft", "known_error": "In our tests on 21 metals, its reflectance near 633 nm missed the measured one by 4 percentage points in the median, but by 19 to 28 in copper, TiN and AuAl₂, and in an earlier test by 38 in VN."}, "notes": ["The spectrum is that of independent particles, without local fields or spin–orbit coupling. The free electrons' damping isn't calculated, but taken as 0.1 eV. The transitions between bands are smeared by 0.1 eV, and their lifetimes, which would smooth peaks and dips, are left out.", "The lowest plasmon is taken as the first energy at which ε₁ rises through zero with an ε₂ under 2, or under 5 if that zero is sharp. The strongest peak of energy loss can lie far higher.", "The remaining notes are on the crystal's structure and ground state.", "Nearly all the compounds of Po from which the hull is built are copies of like elements' compounds, so a missing competing phase is likelier than usual."], "structure": {"cell": {"a": 7.214, "b": 14.005, "c": 7.746, "beta": 120.51}, "sites": [["Th", "4g", 0, 0.1539, 0], ["Po", "4i", 0.2416, 0, 0.378], ["Po", "4i", 0.2474, 0, 0.86], ["Cl", "8j", 0.0658, 0.2798, 0.7609]], "relaxed_in": "r²SCAN+rVV10", "starting_structure": "a guess, made by putting other elements into another crystal's structure, with its cell estimated from like compounds, by learned potentials and a fit to DFT's volumes"}, "values": {"unscreened_plasma_energy_of_free_electrons_eV": 3.63, "least_unscreened_plasma_energy_over_polarisations_eV": 0.13, "polarisation_of_plasmon_and_onset": "in the direction in which the crystal conducts best", "lowest_plasmon_eV": 3.79, "interband_onset_eV": null, "width_of_clear_window_above_plasmon_eV": 0.0, "reflectance_percent": {"450 nm": 28, "550 nm": 31, "633 nm": 39, "650 nm": 40}, "permittivity_at_633_nm": {"ε1": 1.8, "ε2": 2.7}, "interband_ε2": {"0.5 eV": 1.2, "0.75 eV": 4.0, "1 eV": 17, "1.25 eV": 5.5, "1.5 eV": 3.4, "2 eV": 2.6, "3 eV": 4.5, "5 eV": 4.2}, "colour_CIELAB": {"L*": 64, "a*": 6, "b*": 7, "C*": 9}, "sunlight_absorbed_by_an_opaque_piece_percent": 61, "daylight_through_a_10_nm_film_percent": 62, "width_of_hyperbolic_range_eV": 1.13, "absorption_of_a_small_sphere_in_water_um2_per_um3": {"400 to 700 nm": 21, "700 to 1350 nm": 5.4}, "mean_interband_ε2_from_800_to_2500_nm": 7.3}, "ground_state": {"method": "r²SCAN+rVV10", "program": "dft", "energy_above_hull_meV_per_atom": 51, "magnetic_order": "none"}, "notes_on_the_results": {"notes": ["A reflectance is a flat surface's at normal incidence, and the colour is that of its mirror reflection in daylight. They and ε are means over polarisations. The film is free-standing, and the sunlight is AM1.5G. The sphere is far smaller than the wavelength, and a value for a range is a mean over photon energy.", "The crystal is so anisotropic that the film is calculated from the whole tensor of ε, and not from its mean. The film's value is the daylight that passes through flat grains which are much wider than the wavelength, averaged over all their orientations, for unpolarised light that falls face on. A single crystal 10 nm thick would pass 49 to 73%, depending on its orientation. A film whose grains are far smaller than its thickness would pass 62%, by Bruggeman's effective medium. We haven't tested either model of the grains against a measured film, and grains of a size between them can give a value outside both.", "The free electrons' plasma energy is 3.63 eV (5.6 nearly perpendicular to the bc plane, 2.9 at 3° from c and 0.1 along b). The plasmon is given for light polarised in the direction in which the crystal conducts best. That polarisation's ε₁ first rises through zero at 0.82 eV, but with an ε₂ of 34 that is too damped to count as a plasmon. The lowest zero that is sharp, or has little loss, is the plasmon at 3.79 eV.", "Up to 8 eV, the mean ε₂ of the transitions between bands has local peaks of 20 at 1.0 eV, 5.3 at 4.2 eV and 5.5 at 5.9 eV. For light polarised in the direction in which the crystal conducts best, the ε₂ of the transitions between bands is already over 1 at 0.3 eV, the lowest energy that is looked at, so no onset is given. It is over 1 at the plasmon, so no clear window, in which it would stay under 1, opens there.", "At 633 nm, by axis, ε is −7.1 + 3.6i nearly perpendicular to the bc plane, 4.7 + 3.9i at 3° from c and 7.7 + 0.58i along b. Depending on the polarisation, the reflectance runs from 21 to 74%, a contrast of 53 points.", "Between 0.5 and 5 eV, a small sphere of it in water absorbs with its most prominent peak at 3.60 eV, where its cross-section for each volume is 36 μm² per μm³ and ε is −1.1 + 3.2i for the polarisation that absorbs most. The sphere's plasmon needs ε₁ near −3.5 and a small ε₂.", "From 1.06 eV to 2.19 eV the crystal is hyperbolic: ε₁ is negative for one polarisation and positive for another, and in both larger in size than ε₂. The loss matters least at 1.60 eV, where ε is −16 + 5.8i nearly perpendicular to the bc plane and 7.2 + 0.58i along b. Its lower end is set by the negative ε₁, and just beyond it ε is −38 + 39i nearly perpendicular to the bc plane. Its upper end is set by the negative ε₁, and just beyond it ε is −3.7 + 3.8i nearly perpendicular to the bc plane. The next widest such range is from 0.30 to 0.74 eV.", "The remaining notes are on the crystal's structure and ground state.", "Spin–orbit coupling takes the ground state's density of states at the Fermi level from 0.21 to 0.27 per eV per atom."]}, "run_times": {"this_property": ["r²SCAN+rVV10 single point with independent-particle optics (10 atoms, 192 k-points, 114 empty bands, k·p interpolation between the k-points): 75 min on 16 vCPUs (Intel Xeon)."]}}